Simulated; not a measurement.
{"formula": "Nb4N5", "space_group": "I4/m", "property": "Raman spectrum", "method": {"name": "harmonic modes at Γ, from force constants by perturbation theory in r²SCAN", "program": "The DFT code, with our own scripts for the modes and their symmetries", "known_error": "In our tests on 8 metals, half of 23 measured Raman lines were met within 2.1%, but three were 13 to 15% off."}, "notes": ["Only a few kinds of bond are examined in naming a mode's motion, so it may also stretch others.", "The lines' areas aren't calculated.", "The k-points can move a metal's low modes far: in our tests a denser mesh raised one by half in one metal, and made a large imaginary one real in another."], "caution": "Some of these results are doubtful; see the notes after them.", "structure": {"cell": {"a": 6.879, "c": 4.28}, "sites": [["Nb", "8h", 0.1051, 0.2837, 0], ["N", "2a", 0, 0, 0], ["N", "8h", 0.1921, 0.5927, 0]], "relaxed_in": "r²SCAN", "starting_structure": "a measured one from the Crystallography Open Database"}, "values": {"lines_allowed_by_symmetry": 10, "strongest_line_cm-1": null, "strongest_line_percent_of_area": null, "strongest_line_efficiency_1e-9_per_cm_per_sr": null, "total_efficiency_1e-9_per_cm_per_sr": null, "lines": [{"frequency_cm-1": 125, "symmetry": "Bg", "kinetic_energy_and_motion": "Nb 99%"}, {"frequency_cm-1": 186, "symmetry": "Eg", "kinetic_energy_and_motion": "Nb 97%"}, {"frequency_cm-1": 228, "symmetry": "Bg", "kinetic_energy_and_motion": "Nb 89%"}, {"frequency_cm-1": 235, "symmetry": "Ag", "kinetic_energy_and_motion": "Nb 100%"}, {"frequency_cm-1": 289, "symmetry": "Ag", "kinetic_energy_and_motion": "Nb 99%"}, {"frequency_cm-1": 421, "symmetry": "Bg", "kinetic_energy_and_motion": "N 90%"}, {"frequency_cm-1": 489, "symmetry": "Ag", "kinetic_energy_and_motion": "N 99%"}, {"frequency_cm-1": 529, "symmetry": "Eg", "kinetic_energy_and_motion": "N 97%; stretches Nb–N"}, {"frequency_cm-1": 563, "symmetry": "Bg", "kinetic_energy_and_motion": "N 98%; stretches Nb–N"}, {"frequency_cm-1": 609, "symmetry": "Ag", "kinetic_energy_and_motion": "N 100%; stretches Nb–N"}], "optical_modes_by_where_symmetry_allows_them": {"Raman": "4Ag + 4Bg + 2Eg", "infrared": "2Au + 4Eu", "neither Raman nor infrared": "2Bu"}}, "ground_state": {"method": "r²SCAN", "program": "dft", "energy_above_hull_meV_per_atom": 26, "magnetic_order": "none"}, "notes_on_the_results": {"notes": ["In r²SCAN the crystal has no gap, so any laser would be in resonance.", "A separate calculation of its harmonic spectrum, by frozen waves, found no imaginary mode at its own wavevectors."]}, "run_times": {"this_property": ["r²SCAN DFPT Γ-point phonons with their ground state (9 atoms, 864 k-points): 6.2 min on 16 vCPUs (AMD EPYC)."]}}